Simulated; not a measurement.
{"formula": "PdPS", "space_group": "Pbcn", "property": "electronic permittivity and Born charges", "method": {"name": "HSE06 perturbation theory, with the ions held, on the structure from r²SCAN+rVV10", "program": "dft", "known_error": "In our tests of HSE06 on 19 crystals without moments, the electronic permittivity was typically 2% from the measured one, and at worst 35% too low."}, "notes": ["The indices and the reflectance, at normal incidence, hold well below the gap and above the vibrations, and the polarisability is by Clausius and Mossotti's relation. A single permittivity is a mean over directions, and the single index and the reflectance follow from the mean electronic permittivity. The principal indices are listed lowest first, and the birefringence is their spread.", "Tensors have x along a and y in the plane of a and b, and a Born tensor is that of the atom at its site's listed position, with a row for each direction of the field.", "The structure's stability wasn't tested in HSE06."], "caution": "Some of these results are doubtful; see the notes after them.", "structure": {"cell": {"a": 13.397, "b": 5.686, "c": 5.705}, "sites": [["Pd", "8d", 0.1128, 0.2468, 0.1588], ["P", "8d", 0.0815, 0.1305, 0.7811], ["S", "8d", 0.1525, 0.364, 0.5455]], "relaxed_in": "r²SCAN+rVV10", "starting_structure": "a calculated one from the Materials Project"}, "values": {"electronic_permittivity": 10.3, "refractive_index": 3.21, "principal_refractive_indices": [2.606, 3.463, 3.489], "birefringence": 0.884, "reflectance_below_the_gap": 0.276, "electronic_polarisability_Å3_per_formula_unit": 9.81, "electronic_permittivity_tensor": [[6.79, 0, 0], [0, 12.0, 0], [0, 0, 12.2]], "born_charges_e": [{"site": "Pd", "mean": -0.56, "tensor": [[0.14, -0.12, 0], [0.16, -0.84, -0.15], [-0.09, 0.2, -0.99]]}, {"site": "P", "mean": 1.52, "tensor": [[0.56, 0.46, -0.19], [0.68, 1.97, -0.99], [-0.25, -0.63, 2.02]]}, {"site": "S", "mean": -0.96, "tensor": [[-0.7, -0.2, 0.09], [-0.16, -1.14, -0.38], [0.29, -0.54, -1.03]]}]}, "ground_state": {"method": "r²SCAN+rVV10", "program": "dft", "energy_above_hull_meV_per_atom": 0, "magnetic_order": "none"}, "notes_on_the_results": {"notes": ["Light that passes straight through the layers has indices of 3.463 and 3.489, which differ by 0.026.", "Where the gap without exact exchange is narrow or closed, as it is here, HSE06's electronic permittivity can be far off.", "The remaining notes are on the crystal's structure and ground state.", "Learned potentials relaxed some other structures of this formula and put them higher, and DFT didn't calculate them, so one may still be lower.", "At its size, the gap in r²SCAN+rVV10 is typically 20 to 40% too narrow, by our tests, and can be under half the real one."]}, "run_times": {"this_property": ["HSE06 single point (24 atoms, 18 k-points): 25 s on 16 vCPUs (AMD EPYC).", "HSE06 DFPT permittivity and Born charges with their ground state (24 atoms, 18 k-points, further k-points of its own for the field's response): 2.5 min on 32 vCPUs (Intel Xeon).", "Together these used 86 vCPU-minutes."]}}